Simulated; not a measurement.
{"formula": "ScIr6Ga5", "space_group": "Immm", "property": "electric field gradients and quadrupole couplings", "method": {"name": "r²SCAN", "program": "dft", "known_error": "These runs use's own PAW data, which differ from the ground state's."}, "notes": ["The gradients are for atoms at rest. Vzz is the tensor's principal value of largest size. A coupling is the size of eQVzz/h, for the isotope's tabulated quadrupole moment Q (Stone, IAEA, INDC(NDS)-0833, 2021). A site's number counts its element's sites in the structure's order.", "Spin–orbit coupling is left out, which can move the gradients at and beside Ir. In our tests it moved some heavy elements' by next to nothing, and Bi's in Bi₂Se₃ by over half."], "caution": "Some of these results are doubtful; see the notes after them.", "values": {"sites": {"Sc": {"Vzz_1e21_V_per_m2": -0.27, "asymmetry": 0.54, "isotope": "45Sc", "quadrupole_coupling_size_MHz": 1.42, "highest_NQR_line_MHz": 0.294}, "Ir1": {"Vzz_1e21_V_per_m2": -2.59, "asymmetry": 0.3, "Vzz_axis": "along b (towards a neighbouring Ir)", "isotope": "191Ir", "quadrupole_coupling_size_MHz": 51.2, "highest_NQR_line_MHz": 26.0}, "Ir2": {"Vzz_1e21_V_per_m2": 4.11, "asymmetry": 0.53, "Vzz_axis": "at 72° to its shortest bond (to Ga)", "isotope": "191Ir", "quadrupole_coupling_size_MHz": 81.2, "highest_NQR_line_MHz": 42.5}, "Ga1": {"Vzz_1e21_V_per_m2": -3.86, "asymmetry": 0.8, "isotope": "69Ga", "quadrupole_coupling_size_MHz": 16.0, "highest_NQR_line_MHz": 8.79}, "Ga2": {"Vzz_1e21_V_per_m2": 0.53, "asymmetry": 0.21, "isotope": "69Ga", "quadrupole_coupling_size_MHz": 2.19, "highest_NQR_line_MHz": 1.1}, "Ga3": {"Vzz_1e21_V_per_m2": 1.87, "asymmetry": 0.52, "isotope": "69Ga", "quadrupole_coupling_size_MHz": 7.75, "highest_NQR_line_MHz": 4.05}}}, "structure": {"cell": {"a": 4.309, "b": 6.14, "c": 12.889}, "sites": [["Sc", "2a", 0, 0, 0], ["Ir", "4h", 0, 0.2362, 0.5], ["Ir", "8l", 0, 0.2566, 0.1712], ["Ga", "2d", 0.5, 0, 0.5], ["Ga", "4i", 0, 0, 0.3312], ["Ga", "4j", 0.5, 0, 0.1599]], "relaxed_in": "r²SCAN", "starting_structure": "a guess, made by putting other elements into another crystal's structure, and relaxing or resizing it with learned potentials"}, "ground_state": {"method": "r²SCAN", "program": "dft", "energy_above_hull_meV_per_atom": 4, "magnetic_order": "none"}, "notes_on_the_results": {"notes": ["At Ir1, a coarser mesh of k-points changes the gradient by 11%.", "At Ir2, a coarser mesh of k-points changes the gradient by 6%.", "By Löwdin's projections in the DFT code, Ir1's d orbitals hold 8.14 electrons, and dxy + dx²−y² − (dxz + dyz)/2 − dz² is −0.01, with z along the axis of Vzz; Ir2's d orbitals hold 8.13 electrons, and dxy + dx²−y² − (dxz + dyz)/2 − dz² is 0.00, with z along the axis of Vzz. These counts move charge from anions to cations, so they compare only between sites with like neighbours, and to about 0.03 electron. A positive imbalance makes Vzz more positive, but uneven p orbitals, which aren't counted, often outweigh it.", "The gradient at Ir1 and Ir2 is less sure than the known error says.", "At Sc, Ga1, Ga2 and Ga3, a coarser mesh of k-points may change the gradient by up to a quarter, or by 0.04 × 10²¹ V/m² where it is small.", "Where the asymmetry is near 1, Vzz's sign and axis say little.", "The remaining notes are on the crystal's structure and ground state.", "Learned potentials relaxed some other structures of this formula and put them higher, and DFT didn't calculate them, so one may still be lower."]}, "run_times": {"this_property": ["r²SCAN single point with electric field gradients (12 atoms, 1,125 k-points): 2.1 min on 4 vCPUs (Intel Xeon).", "r²SCAN single point with electric field gradients on a coarser k-mesh as a check (12 atoms, 540 k-points): 33 s on 4 vCPUs (Intel Xeon).", "r²SCAN single point (12 atoms, 540 k-points): 25 s on 16 vCPUs (Intel Xeon).", "Together these used 17 vCPU-minutes."]}}